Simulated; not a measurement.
{"material": "amorphous SiO₂/largely crystalline HfO₂ with an oxide layer of 50% Ga and 50% Zr", "family": "dipole layers between amorphous silica and largely crystalline hafnia", "design": {"dopant": "Zr", "codopant": "Ga", "share": 50}, "added_cations_1e14_per_cm2": {"Ga": 3.63, "Zr": 3.63}, "method": "Learned potentials made this structure. NEP89 quenched the two films, and PET-MAD relaxed them, and then, with every mass set to 25 u, melted the middle of the stack at 5000 K, held it at 3200 K for 4.5 ps, cooled it to 1400 K in 9 ps and then to 100 K, and relaxed it. r²SCAN at 500 eV (PAW, Γ point, dipole correction) then relaxed it for up to 12 steps, towards 0.12 eV/Å. Atoms tagged 0 stayed where the potentials put them, and those tagged 2 moved as one body. The undoped stacks' and crystalline oxides' values were calculated beforehand in the DFT code, with the same PAW files. A threshold shift is the vacuum step of a blank, which is the same stack with a layer of HfO₂, less this stack's.", "check_against_measurements": "This method missed its check: for six elements, differences between mean shifts were 0.32 V off, where 0.25 was allowed and predicting no change gives 0.44. That supports a large change's direction, and not its size. The other quantities are unchecked. No measured shift was compared for Ga. No measured shift was compared for Zr.", "limits": "There is no silicon channel, gate metal or fixed charge, and the layer was put at the interface by hand. The potentials have no explicit long-range electrostatics. PET-MAD's energies favour large dipoles more than r²SCAN's do, so it probably exaggerates differences between layers. The slab's free faces can set its gap. The melt's height is fixed by an assumed volume for each oxide, which the added thickness mostly repeats.", "note": "This is one small glass. Its step scatters from glass to glass by 0.6 to 1.2 V, depending on the layer, so only the mean of many is a prediction. A state's shares are as the DFT code divides it among the atoms, and another division would give other shares.", "zero_of_the_shifts": "The blank only adds HfO₂ to HfO₂, which should shift nothing, yet its vacuum step lies 0.26 ± 0.05 V from that of the stack with no layer, for an unknown cause. So the zero of these shifts is unsure by about that much, and those from the blank were mostly more negative than the measured ones.", "threshold_shift_of_all_cells_V": {"mean": 0.006, "standard_error": 0.062, "cells": 125, "mean_from_the_stack_with_no_layer": 0.278}, "r2SCAN": {"vacuum_step_hafnia_less_silica_eV": -1.485, "slab_gap_eV": 4.196, "highest_filled_state_shares": {"O": 0.95, "Si": 0.0, "Hf": 0.01, "Ga": 0.01, "Zr": 0.03}, "lowest_empty_state_shares": {"O": 0.56, "Si": 0.04, "Hf": 0.09, "Ga": 0.26, "Zr": 0.06}, "threshold_shift_V": -0.159, "largest_force_left_eV_per_angstrom": 0.1, "dopants": {"Ga": {"effective_coordination_number": 3.95, "oxygen_bond_angstrom": 1.87, "share_of_its_oxygens_on_Si": 0.33, "share_of_its_oxygens_on_Hf": 0.42}, "Zr": {"effective_coordination_number": 4.76, "oxygen_bond_angstrom": 2.066, "share_of_its_oxygens_on_Si": 0.2, "share_of_its_oxygens_on_Hf": 0.47}}, "Si_O_Si_bridges": 45, "oxygens_on_one_Si": 6, "O_O_bonds": 0}, "structure_from_the_learned_potentials": {"cell_angstrom": [10.5, 10.5, 29.0], "elements": "O Si Si O O Si Si O O Si O O Si O O O O O Si O O O O O O O O O Si O O Si O O O Si Si O O O Si O O O Si O O Si O O Si Si Si O Si O O O O Si O O Si Si Si O Si Si O O O O O O Hf O Hf Hf O O O O Hf Hf O Hf O O O O O O Hf Hf O O Hf Hf O O Hf O O Hf Hf O O O O Hf Hf O O Hf O O Hf O O O O O Hf O O Hf O Hf O Hf O O O O Hf O O O Hf O O O O Hf O Ga O O Zr O O Ga Zr O O O Ga Ga O O O O O O Zr Zr", "tags": "0111010000010110100011110101010100000000111101111010001110010101110110011122112221212211122212112211221222211112112111221212121112222212112211211111111111111111111111", "positions_angstrom": [[0.079, 10.281, 7.705], [6.732, 1.329, 11.367], [7.852, 5.776, 10.52], [1.007, 3.658, 9.87], [1.404, 2.57, 7.501], [6.738, 3.344, 9.158], [5.028, 10.358, 7.069], [2.867, 2.865, 5.391], [10.083, 4.404, 7.725], [9.795, 4.608, 6.113], [2.537, 8.238, 8.473], [7.116, 1.965, 9.915], [1.362, 2.436, 5.88], [4.742, 5.879, 12.381], [5.827, 10.468, 11.108], [9.0, 10.304, 5.546], [9.137, 6.653, 10.008], [5.268, 10.115, 8.648], [1.043, 3.939, 8.301], [8.203, 4.44, 5.762], [9.073, 9.057, 9.315], [6.36, 6.566, 10.453], [0.346, 2.199, 11.985], [0.933, 8.098, 10.315], [4.459, 1.349, 6.766], [10.302, 10.066, 12.169], [0.972, 0.906, 5.489], [4.078, 1.608, 9.96], [0.024, 10.211, 6.068], [0.72, 4.757, 12.208], [4.045, 9.175, 6.536], [4.424, 2.824, 10.967], [6.815, 3.069, 7.545], [0.403, 8.743, 5.546], [2.076, 5.134, 7.906], [9.358, 0.05, 8.757], [3.682, 5.298, 8.128], [0.218, 3.483, 5.353], [10.279, 6.094, 5.663], [7.656, 1.917, 5.426], [2.513, 8.42, 10.064], [6.844, 5.622, 14.338], [8.192, 5.14, 11.966], [2.961, 3.293, 11.584], [0.621, 7.326, 6.286], [3.902, 5.601, 9.691], [7.687, 2.656, 14.074], [4.574, 0.079, 10.046], [3.138, 9.882, 10.384], [2.228, 7.192, 6.076], [10.119, 8.918, 13.325], [4.264, 2.882, 6.237], [7.805, 0.562, 6.291], [8.265, 0.832, 7.836], [9.794, 0.978, 11.582], [5.359, 3.76, 9.98], [7.726, 4.58, 9.422], [6.435, 10.212, 6.287], [4.238, 3.925, 7.494], [0.711, 5.987, 13.281], [4.31, 6.599, 7.374], [3.608, 7.594, 11.028], [3.308, 7.849, 7.085], [1.298, 3.44, 11.438], [10.103, 7.778, 9.35], [9.841, 0.986, 9.964], [7.058, 3.302, 5.974], [4.777, 6.357, 10.835], [7.243, 2.088, 17.811], [5.545, 3.432, 5.358], [0.199, 7.421, 7.871], [7.008, 3.817, 19.609], [9.751, 7.235, 19.983], [1.751, 7.224, 19.773], [4.202, 3.8, 22.121], [0.32, 3.802, 23.596], [5.856, 9.078, 19.451], [3.103, 7.249, 18.268], [5.618, 5.554, 21.639], [3.088, 5.549, 21.833], [2.762, 0.298, 23.644], [6.988, 7.376, 19.784], [6.866, 2.049, 23.222], [0.691, 5.482, 19.546], [8.339, 5.55, 21.834], [6.867, 9.048, 23.222], [1.766, 0.378, 19.741], [4.475, 0.214, 19.913], [4.437, 7.269, 19.906], [8.011, 7.298, 23.646], [5.571, 3.802, 23.594], [5.615, 2.052, 21.636], [3.249, 3.707, 18.372], [1.617, 9.047, 23.223], [7.334, 5.702, 17.991], [9.745, 2.119, 18.053], [1.617, 5.548, 23.224], [4.204, 7.3, 22.123], [2.179, 5.402, 18.038], [9.826, 9.123, 18.146], [1.617, 2.049, 23.222], [0.321, 0.302, 23.595], [6.004, 0.048, 15.38], [9.454, 3.8, 22.122], [9.453, 7.301, 22.122], [0.32, 7.304, 23.598], [0.366, 2.053, 21.638], [9.98, 5.6, 17.836], [9.759, 0.359, 20.001], [8.534, 7.423, 18.367], [5.892, 5.617, 19.535], [3.089, 9.048, 21.834], [1.816, 3.743, 19.847], [8.517, 3.802, 18.176], [8.012, 0.298, 23.644], [2.049, 2.105, 17.92], [8.566, 0.338, 18.232], [4.499, 3.851, 19.957], [2.762, 7.296, 23.646], [3.088, 2.051, 21.833], [4.706, 5.582, 17.819], [8.338, 9.05, 21.834], [3.177, 0.342, 18.198], [2.763, 3.799, 23.647], [2.151, 9.046, 18.204], [9.452, 0.3, 22.121], [7.019, 0.319, 19.639], [5.907, 2.041, 19.499], [8.398, 0.379, 16.184], [4.202, 0.3, 22.121], [5.57, 0.304, 23.595], [0.368, 5.554, 21.639], [8.339, 2.051, 21.832], [5.57, 7.303, 23.597], [0.688, 9.092, 19.588], [0.367, 9.053, 21.638], [6.028, 7.791, 15.738], [8.889, 7.438, 16.281], [6.867, 5.548, 23.223], [5.617, 9.053, 21.639], [4.606, 8.942, 17.834], [9.742, 3.91, 19.922], [8.013, 3.798, 23.646], [0.633, 2.057, 19.52], [8.571, 8.875, 13.791], [4.768, 9.224, 15.828], [2.199, 6.158, 13.798], [8.103, 4.121, 16.168], [6.278, 5.329, 16.19], [10.254, 5.476, 14.56], [1.626, 7.331, 16.373], [3.691, 6.999, 13.315], [8.309, 4.511, 13.891], [5.568, 2.311, 12.054], [3.644, 8.428, 14.407], [5.519, 3.529, 15.948], [2.037, 8.887, 15.412], [10.493, 6.472, 16.196], [7.335, 9.057, 17.875], [3.13, 10.218, 16.148], [0.559, 9.354, 14.55], [4.54, 2.007, 18.052], [0.07, 7.408, 12.806], [8.202, 1.105, 12.026], [7.688, 9.03, 15.561], [6.835, 1.956, 15.7]]}, "structure_after_r2SCAN": {"cell_angstrom": [10.5, 10.5, 29.0], "elements": "O Si Si O O Si Si O O Si O O Si O O O O O Si O O O O O O O O O Si O O Si O O O Si Si O O O Si O O O Si O O Si O O Si Si Si O Si O O O O Si O O Si Si Si O Si Si O O O O O O Hf O Hf Hf O O O O Hf Hf O Hf O O O O O O Hf Hf O O Hf Hf O O Hf O O Hf Hf O O O O Hf Hf O O Hf O O Hf O O O O O Hf O O Hf O Hf O Hf O O O O Hf O O O Hf O O O O Hf O Ga O O Zr O O Ga Zr O O O Ga Ga O O O O O O Zr Zr", "tags": "0111010000010110100011110101010100000000111101111010001110010101110110011122112221212211122212112211221222211112112111221212121112222212112211211111111111111111111111", "positions_angstrom": [[0.079, 10.281, 7.705], [6.752, 1.348, 11.367], [7.864, 5.798, 10.492], [1.024, 3.678, 9.871], [1.404, 2.57, 7.501], [6.747, 3.361, 9.154], [5.028, 10.358, 7.069], [2.867, 2.865, 5.391], [10.083, 4.404, 7.725], [9.795, 4.608, 6.113], [2.537, 8.238, 8.473], [7.134, 1.992, 9.919], [1.362, 2.436, 5.88], [4.76, 5.889, 12.361], [5.846, 10.485, 11.108], [9.0, 10.304, 5.546], [9.148, 6.667, 9.988], [5.268, 10.115, 8.648], [1.043, 3.939, 8.301], [8.203, 4.44, 5.762], [9.078, 9.067, 9.326], [6.374, 6.59, 10.428], [0.36, 2.235, 11.97], [0.944, 8.116, 10.305], [4.459, 1.349, 6.766], [10.364, 10.103, 12.108], [0.972, 0.906, 5.489], [4.093, 1.62, 9.962], [0.024, 10.211, 6.068], [0.77, 4.795, 12.207], [4.045, 9.175, 6.536], [4.439, 2.836, 10.967], [6.815, 3.069, 7.545], [0.403, 8.743, 5.546], [2.076, 5.134, 7.906], [9.358, 0.05, 8.757], [3.682, 5.298, 8.128], [0.218, 3.483, 5.353], [10.279, 6.094, 5.663], [7.656, 1.917, 5.426], [2.523, 8.436, 10.06], [6.917, 5.739, 14.269], [8.229, 5.162, 11.926], [2.979, 3.309, 11.58], [0.621, 7.326, 6.286], [3.906, 5.608, 9.688], [7.696, 2.766, 14.008], [4.59, 0.092, 10.048], [3.158, 9.891, 10.386], [2.228, 7.192, 6.076], [10.171, 8.964, 13.263], [4.264, 2.882, 6.237], [7.805, 0.562, 6.291], [8.265, 0.832, 7.836], [9.815, 1.014, 11.558], [5.369, 3.773, 9.98], [7.726, 4.606, 9.396], [6.435, 10.212, 6.287], [4.238, 3.925, 7.494], [0.759, 6.057, 13.241], [4.31, 6.599, 7.374], [3.628, 7.604, 11.024], [3.308, 7.849, 7.085], [1.322, 3.466, 11.436], [10.114, 7.792, 9.346], [9.842, 1.015, 9.941], [7.058, 3.302, 5.974], [4.801, 6.36, 10.817], [7.342, 2.245, 17.763], [5.545, 3.432, 5.358], [0.199, 7.421, 7.871], [7.116, 3.982, 19.543], [9.864, 7.397, 19.906], [1.858, 7.394, 19.703], [4.323, 3.972, 22.048], [0.441, 3.975, 23.522], [5.961, 9.238, 19.374], [3.2, 7.415, 18.202], [5.738, 5.727, 21.565], [3.209, 5.722, 21.76], [2.883, 0.471, 23.57], [7.101, 7.542, 19.718], [6.986, 2.221, 23.148], [0.802, 5.647, 19.474], [8.46, 5.722, 21.76], [6.987, 9.221, 23.148], [1.882, 0.553, 19.663], [4.581, 0.372, 19.827], [4.548, 7.439, 19.838], [8.132, 7.471, 23.572], [5.692, 3.975, 23.52], [5.736, 2.225, 21.562], [3.356, 3.873, 18.297], [1.738, 9.22, 23.15], [7.436, 5.862, 17.929], [9.85, 2.282, 17.972], [1.737, 5.721, 23.15], [4.324, 7.472, 22.049], [2.279, 5.562, 17.977], [9.93, 9.289, 18.072], [1.737, 2.221, 23.148], [0.442, 0.475, 23.521], [6.085, 0.184, 15.322], [9.575, 3.972, 22.048], [9.574, 7.474, 22.048], [0.441, 7.477, 23.524], [0.487, 2.226, 21.564], [10.081, 5.755, 17.769], [9.874, 0.532, 19.921], [8.639, 7.584, 18.304], [5.996, 5.787, 19.464], [3.21, 9.221, 21.76], [1.933, 3.902, 19.777], [8.614, 3.959, 18.107], [8.133, 0.471, 23.571], [2.153, 2.272, 17.838], [8.665, 0.503, 18.163], [4.609, 4.021, 19.877], [2.882, 7.469, 23.572], [3.209, 2.224, 21.759], [4.804, 5.757, 17.75], [8.459, 9.223, 21.76], [3.275, 0.509, 18.12], [2.883, 3.971, 23.574], [2.251, 9.215, 18.137], [9.573, 0.473, 22.047], [7.126, 0.479, 19.576], [6.012, 2.203, 19.428], [8.471, 0.536, 16.117], [4.322, 0.473, 22.047], [5.691, 0.476, 23.521], [0.488, 5.727, 21.566], [8.46, 2.223, 21.758], [5.691, 7.475, 23.523], [0.792, 9.264, 19.514], [0.488, 9.225, 21.564], [6.126, 7.929, 15.682], [8.988, 7.587, 16.22], [6.988, 5.721, 23.15], [5.738, 9.225, 21.565], [4.712, 9.085, 17.752], [9.854, 4.075, 19.845], [8.133, 3.971, 23.572], [0.741, 2.228, 19.438], [8.629, 8.968, 13.737], [4.855, 9.347, 15.751], [2.24, 6.28, 13.755], [8.182, 4.259, 16.104], [6.363, 5.509, 16.129], [10.324, 5.576, 14.54], [1.722, 7.475, 16.343], [3.737, 7.087, 13.238], [8.381, 4.602, 13.863], [5.58, 2.319, 12.049], [3.734, 8.5, 14.359], [5.6, 3.708, 15.908], [2.136, 9.006, 15.346], [10.588, 6.622, 16.136], [7.437, 9.216, 17.806], [3.217, 10.352, 16.063], [0.635, 9.376, 14.478], [4.65, 2.159, 17.975], [0.079, 7.447, 12.737], [8.227, 1.119, 12.016], [7.771, 9.179, 15.509], [6.881, 2.1, 15.659]]}, "run_times": ["melt and quench of 2 cells with the learned potential PET-MAD, 64 runs (166 atoms): 2,154 to 4,766 s each on 4 vCPUs (AMD EPYC, Intel Xeon).", "r²SCAN relaxation, 128 runs (166 atoms): 99 to 749 s each on 16 vCPUs (AMD EPYC, Intel Xeon).", "HSE06 single point, 4 runs (166 atoms): 464 to 892 s each on 16 vCPUs (AMD EPYC, Intel Xeon)."]}